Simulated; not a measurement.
{"formula": "Ba2AgO3", "space_group": "Immm", "property": "magnetic ground state among collinear orders", "method": {"name": "r²SCAN", "program": "dft", "known_error": "On insulators without a U in our tests, it told rightly whether a magnet has a net moment or is an antiferromagnet in 124 of 135, missed measured ordered moments by 0.4 μB on average, and gave an order to 9 of 22 that really have none. Its competing phases and elements may have used one too. Put on one zero, their energies agreed within 0.13 meV per atom in nine of ten, but about one magnetic run in fifty ended in another state."}, "notes": ["The moments are spins alone, and a site's is that within a sphere whose radius is about 0.4 of its atom's shortest bond.", "A label such as O2 counts that element's sites, in the structure's order."], "caution": "Some of these results are doubtful; see the notes after them.", "structure": {"cell": {"a": 3.748, "b": 4.305, "c": 13.519}, "sites": [["Ag", "2a", 0, 0, 0], ["Ba", "4i", 0, 0, 0.3527], ["O", "2d", 0.5, 0, 0.5], ["O", "4i", 0, 0, 0.1577]], "relaxed_in": "r²SCAN", "starting_structure": "a calculated one, made by putting other elements into a structure from the Materials Project or the Crystallography Open Database and relaxing it with the learned potential PET-OMat"}, "values": {"magnetic_order": "antiferromagnetic", "kind_of_order_is_decided_in_this_method": true, "net_moment_μB_per_formula_unit": 0.0, "site_moments_μB": {"Ag": [0.13, -0.13], "O2": [0.05, -0.05]}, "list_of_orders": [{"order": "the ground state's order (spins opposed in all of the Ag–Ag pairs at 3.75 Å and all at 4.31 Å)", "energy_meV_per_magnetic_atom": -15.9}, {"order": "no moments", "energy_meV_per_magnetic_atom": 0}]}, "ground_state": {"method": "r²SCAN", "program": "dft", "energy_above_hull_meV_per_atom": 0}, "notes_on_the_results": {"notes": ["By their coarse meshes of k-points, the list's energies can be several meV off.", "Spins are opposed in all of the Ag–Ag pairs at 3.75 Å and in all at 4.31 Å. The spins form alternating (110) layers, 2.8 Å apart. The pairs that O bridges at over 140° are Ag–O–Ag at 4.31 Å (180°), all opposed.", "This is the lowest state found from six collinear starts. The list's distances and energies, per Ag, are from rougher runs with fewer k-points, on the structure relaxed from parallel spins. With the full k-points, and relaxed only where that promised a gain, this state lies 7.9 meV per Ag below the state without moments. Relaxing this order promised next to no gain, so its structure is the one to which the parallel start relaxed.", "In r²SCAN, a gap as narrow as this crystal's is often half the real one, or less."]}}